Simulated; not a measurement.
{"series": "On InF₃(01-12), one In atom takes one NMe₂ after another", "what_changes": "their number", "about": "These values are gathered from the members' own records, and the series may have further members that aren't given here. A pair of members is compared in the methods that have both. The methods disagree on it if two put it in opposite orders, each by more than any stated margin, and it's otherwise too close to tell if one is within that margin. Signs are counted likewise. A percentage is null where the mean size is within the margin. Agreement between methods doesn't show that they're right.", "quantities": [{"quantity": "the energy to take up the last ligand from its acid, in eV", "methods_and_checks": ["A model of a step in thermal atomic layer etching. Materials and reagents are varied systematically, so this pair needn't be a known or workable etch. Each value is the energy of its equation's right side less the left, so a large positive one is a very unfavourable step. What isn't in square brackets is a gas. Each gas is the one written molecule, though some would condense or form dimers, as those of Al and Ga do strongly. Plane-wave PAW DFT, with no zero-point terms. Learned potentials proposed the structures, r²SCAN+rVV10 converged them, and any other method is a single point on those. RPBE has no dispersion term, so can put a state that dispersion binds, as it does a large adsorbed molecule, far too high. This sort missed our check against the temperatures at which chlorosilanes and TiCl₄ begin to etch fluoride powders, which tests only an order. Over 17 cases, the energy of an atom's whole removal from one flat face in r²SCAN+rVV10 put 28 of 38 like pairs (74%) in the measured order, where the mark was 75% and chance gives 50%. Those cases rest on seven slabs, and no other ligand or sort of surface was tested. With two or more ligands on the atom, one search alone can miss a far lower form. "], "members": [{"member": "1", "note": "[surface] + HNMe₂ → [In with 1 NMe₂] + HF. NMe₂ is dimethylamide.", "r²SCAN+rVV10": 0.28, "HSE06-D3(BJ)": 0.21, "rev-vdW-DF2": 0.18, "RPBE": 0.81, "ωB97M-V": 0.26}, {"member": "2", "note": "[In with 1 NMe₂] + HNMe₂ → [In with 2 NMe₂] + HF. NMe₂ is dimethylamide.", "r²SCAN+rVV10": 0.83, "HSE06-D3(BJ)": 0.79, "rev-vdW-DF2": 0.77, "RPBE": 1.59, "ωB97M-V": 0.78}, {"member": "3", "note": "[In with 2 NMe₂] + HNMe₂ → [In with 3 NMe₂] + HF. With 3 NMe₂, the In atom has moved 2.3 Å from its site, and is already partly removed. NMe₂ is dimethylamide. By a learned potential, the surface with 3 NMe₂ on its In atom and 3 F fewer is metastable by about 1.0 eV.", "r²SCAN+rVV10": 0.98, "HSE06-D3(BJ)": 0.91, "rev-vdW-DF2": 0.6, "RPBE": 0.92, "ωB97M-V": 0.87}], "agreement": {"margin": 0.03, "all methods but RPBE": {"on_each_member's_sign": {"agree": 3, "disagree": 0}, "on_each_pair's_order": {"agree": 2, "disagree": 1}}, "all methods": {"on_each_member's_sign": {"agree": 3, "disagree": 0}, "on_each_pair's_order": {"agree": 2, "disagree": 1}}, "HSE06-D3(BJ) against r²SCAN+rVV10": {"on_each_member's_sign": {"agree": 3, "disagree": 0}, "on_each_pair's_order": {"agree": 3, "disagree": 0}, "mean_difference": -0.06, "mean_absolute_difference_as_percent_of_the_mean_size": 8.6, "mean_absolute_difference_in_changes_between_members_as_percent_of_their_mean_size": 4.3}, "rev-vdW-DF2 against r²SCAN+rVV10": {"on_each_member's_sign": {"agree": 3, "disagree": 0}, "on_each_pair's_order": {"agree": 2, "disagree": 1}, "mean_difference": -0.18, "mean_absolute_difference_as_percent_of_the_mean_size": 25.8, "mean_absolute_difference_in_changes_between_members_as_percent_of_their_mean_size": 45.7}, "ωB97M-V against r²SCAN+rVV10": {"on_each_member's_sign": {"agree": 3, "disagree": 0}, "on_each_pair's_order": {"agree": 3, "disagree": 0}, "mean_difference": -0.06, "mean_absolute_difference_as_percent_of_the_mean_size": 8.6, "mean_absolute_difference_in_changes_between_members_as_percent_of_their_mean_size": 12.9}, "RPBE against r²SCAN+rVV10": {"on_each_member's_sign": {"agree": 3, "disagree": 0}, "on_each_pair's_order": {"agree": 2, "disagree": 1}, "mean_difference": 0.41, "mean_absolute_difference_as_percent_of_the_mean_size": 64.6, "mean_absolute_difference_in_changes_between_members_as_percent_of_their_mean_size": 117.1}}}, {"quantity": "the energy for the atom to leave with its ligands, in eV", "methods_and_checks": ["A model of a step in thermal atomic layer etching. Materials and reagents are varied systematically, so this pair needn't be a known or workable etch. Each value is the energy of its equation's right side less the left, so a large positive one is a very unfavourable step. What isn't in square brackets is a gas. Each gas is the one written molecule, though some would condense or form dimers, as those of Al and Ga do strongly. Plane-wave PAW DFT, with no zero-point terms. Learned potentials proposed the structures, r²SCAN+rVV10 converged them, and any other method is a single point on those. RPBE has no dispersion term, so can put a state that dispersion binds, as it does a large adsorbed molecule, far too high. This sort missed our check against the temperatures at which chlorosilanes and TiCl₄ begin to etch fluoride powders, which tests only an order. Over 17 cases, the energy of an atom's whole removal from one flat face in r²SCAN+rVV10 put 28 of 38 like pairs (74%) in the measured order, where the mark was 75% and chance gives 50%. Those cases rest on seven slabs, and no other ligand or sort of surface was tested. With two or more ligands on the atom, one search alone can miss a far lower form. "], "members": [{"member": "1", "note": "[In with 1 NMe₂] → [vacancy] + InF₂(NMe₂).", "r²SCAN+rVV10": 4.95, "HSE06-D3(BJ)": 4.51, "rev-vdW-DF2": 3.96, "RPBE": 2.12, "ωB97M-V": 4.79}, {"member": "2", "note": "[In with 2 NMe₂] → [vacancy] + InF(NMe₂)₂.", "r²SCAN+rVV10": 4.7, "HSE06-D3(BJ)": 4.25, "rev-vdW-DF2": 3.72, "RPBE": 1.23, "ωB97M-V": 4.59}, {"member": "3", "note": "[In with 3 NMe₂] → [vacancy] + In(NMe₂)₃. With 3 NMe₂, the In atom has moved 2.3 Å from its site, and is already partly removed. By a learned potential, the surface with 3 NMe₂ on its In atom and 3 F fewer is metastable by about 1.0 eV.", "r²SCAN+rVV10": 4.57, "HSE06-D3(BJ)": 4.11, "rev-vdW-DF2": 3.91, "RPBE": 1.3, "ωB97M-V": 4.51}], "agreement": {"margin": 0.03, "all methods but RPBE": {"on_each_member's_sign": {"agree": 3, "disagree": 0}, "on_each_pair's_order": {"agree": 2, "disagree": 1}}, "all methods": {"on_each_member's_sign": {"agree": 3, "disagree": 0}, "on_each_pair's_order": {"agree": 2, "disagree": 1}}, "HSE06-D3(BJ) against r²SCAN+rVV10": {"on_each_member's_sign": {"agree": 3, "disagree": 0}, "on_each_pair's_order": {"agree": 3, "disagree": 0}, "mean_difference": -0.45, "mean_absolute_difference_as_percent_of_the_mean_size": 9.5, "mean_absolute_difference_in_changes_between_members_as_percent_of_their_mean_size": 5.3}, "rev-vdW-DF2 against r²SCAN+rVV10": {"on_each_member's_sign": {"agree": 3, "disagree": 0}, "on_each_pair's_order": {"agree": 2, "disagree": 1}, "mean_difference": -0.877, "mean_absolute_difference_as_percent_of_the_mean_size": 18.5, "mean_absolute_difference_in_changes_between_members_as_percent_of_their_mean_size": 86.8}, "ωB97M-V against r²SCAN+rVV10": {"on_each_member's_sign": {"agree": 3, "disagree": 0}, "on_each_pair's_order": {"agree": 3, "disagree": 0}, "mean_difference": -0.11, "mean_absolute_difference_as_percent_of_the_mean_size": 2.3, "mean_absolute_difference_in_changes_between_members_as_percent_of_their_mean_size": 26.3}, "RPBE against r²SCAN+rVV10": {"on_each_member's_sign": {"agree": 3, "disagree": 0}, "on_each_pair's_order": {"agree": 2, "disagree": 1}, "mean_difference": -3.19, "mean_absolute_difference_as_percent_of_the_mean_size": 67.3, "mean_absolute_difference_in_changes_between_members_as_percent_of_their_mean_size": 168.4}}}, {"quantity": "the energy of the whole removal from this site, in eV", "methods_and_checks": ["A model of a step in thermal atomic layer etching. Materials and reagents are varied systematically, so this pair needn't be a known or workable etch. Each value is the energy of its equation's right side less the left, so a large positive one is a very unfavourable step. What isn't in square brackets is a gas. Each gas is the one written molecule, though some would condense or form dimers, as those of Al and Ga do strongly. Plane-wave PAW DFT, with no zero-point terms. Learned potentials proposed the structures, r²SCAN+rVV10 converged them, and any other method is a single point on those. RPBE has no dispersion term, so can put a state that dispersion binds, as it does a large adsorbed molecule, far too high. This sort missed our check against the temperatures at which chlorosilanes and TiCl₄ begin to etch fluoride powders, which tests only an order. Over 17 cases, the energy of an atom's whole removal from one flat face in r²SCAN+rVV10 put 28 of 38 like pairs (74%) in the measured order, where the mark was 75% and chance gives 50%. Those cases rest on seven slabs, and no other ligand or sort of surface was tested. With two or more ligands on the atom, one search alone can miss a far lower form. "], "members": [{"member": "1", "note": "[surface] + HNMe₂ → [vacancy] + InF₂(NMe₂) + HF.", "r²SCAN+rVV10": 5.24, "HSE06-D3(BJ)": 4.73, "rev-vdW-DF2": 4.15, "RPBE": 2.94, "ωB97M-V": 5.05}, {"member": "2", "note": "[surface] + 2 HNMe₂ → [vacancy] + InF(NMe₂)₂ + 2 HF.", "r²SCAN+rVV10": 5.82, "HSE06-D3(BJ)": 5.25, "rev-vdW-DF2": 4.67, "RPBE": 3.63, "ωB97M-V": 5.62}, {"member": "3", "note": "[surface] + 3 HNMe₂ → [vacancy] + In(NMe₂)₃ + 3 HF.", "r²SCAN+rVV10": 6.66, "HSE06-D3(BJ)": 6.01, "rev-vdW-DF2": 5.46, "RPBE": 4.62, "ωB97M-V": 6.41}], "agreement": {"margin": 0.03, "all methods but RPBE": {"on_each_member's_sign": {"agree": 3, "disagree": 0}, "on_each_pair's_order": {"agree": 3, "disagree": 0}}, "all methods": {"on_each_member's_sign": {"agree": 3, "disagree": 0}, "on_each_pair's_order": {"agree": 3, "disagree": 0}}, "HSE06-D3(BJ) against r²SCAN+rVV10": {"on_each_member's_sign": {"agree": 3, "disagree": 0}, "on_each_pair's_order": {"agree": 3, "disagree": 0}, "mean_difference": -0.577, "mean_absolute_difference_as_percent_of_the_mean_size": 9.8, "mean_absolute_difference_in_changes_between_members_as_percent_of_their_mean_size": 9.9}, "rev-vdW-DF2 against r²SCAN+rVV10": {"on_each_member's_sign": {"agree": 3, "disagree": 0}, "on_each_pair's_order": {"agree": 3, "disagree": 0}, "mean_difference": -1.15, "mean_absolute_difference_as_percent_of_the_mean_size": 19.4, "mean_absolute_difference_in_changes_between_members_as_percent_of_their_mean_size": 7.7}, "ωB97M-V against r²SCAN+rVV10": {"on_each_member's_sign": {"agree": 3, "disagree": 0}, "on_each_pair's_order": {"agree": 3, "disagree": 0}, "mean_difference": -0.213, "mean_absolute_difference_as_percent_of_the_mean_size": 3.6, "mean_absolute_difference_in_changes_between_members_as_percent_of_their_mean_size": 4.2}, "RPBE against r²SCAN+rVV10": {"on_each_member's_sign": {"agree": 3, "disagree": 0}, "on_each_pair's_order": {"agree": 3, "disagree": 0}, "mean_difference": -2.18, "mean_absolute_difference_as_percent_of_the_mean_size": 36.9, "mean_absolute_difference_in_changes_between_members_as_percent_of_their_mean_size": 18.3}}}, {"quantity": "the energy of the whole removal from the bulk crystal, in eV", "methods_and_checks": ["A model of a step in thermal atomic layer etching. Materials and reagents are varied systematically, so this pair needn't be a known or workable etch. Each value is the energy of its equation's right side less the left, so a large positive one is a very unfavourable step. What isn't in square brackets is a gas. Each gas is the one written molecule, though some would condense or form dimers, as those of Al and Ga do strongly. Plane-wave PAW DFT, with no zero-point terms. Learned potentials proposed the structures, r²SCAN+rVV10 converged them, and any other method is a single point on those. RPBE has no dispersion term, so can put a state that dispersion binds, as it does a large adsorbed molecule, far too high. This sort missed our check against the temperatures at which chlorosilanes and TiCl₄ begin to etch fluoride powders, which tests only an order. Over 17 cases, the energy of an atom's whole removal from one flat face in r²SCAN+rVV10 put 28 of 38 like pairs (74%) in the measured order, where the mark was 75% and chance gives 50%. Those cases rest on seven slabs, and no other ligand or sort of surface was tested. With two or more ligands on the atom, one search alone can miss a far lower form. "], "members": [{"member": "1", "note": "[In's share of the crystal] + HNMe₂ → InF₂(NMe₂) + HF.", "r²SCAN+rVV10": 4.05, "HSE06-D3(BJ)": 3.65, "rev-vdW-DF2": 3.24, "RPBE": 2.39, "ωB97M-V": 3.88}, {"member": "2", "note": "[In's share of the crystal] + 2 HNMe₂ → InF(NMe₂)₂ + 2 HF.", "r²SCAN+rVV10": 4.63, "HSE06-D3(BJ)": 4.17, "rev-vdW-DF2": 3.76, "RPBE": 3.08, "ωB97M-V": 4.46}, {"member": "3", "note": "[In's share of the crystal] + 3 HNMe₂ → In(NMe₂)₃ + 3 HF.", "r²SCAN+rVV10": 5.47, "HSE06-D3(BJ)": 4.93, "rev-vdW-DF2": 4.55, "RPBE": 4.07, "ωB97M-V": 5.25}], "agreement": {"margin": 0.03, "all methods but RPBE": {"on_each_member's_sign": {"agree": 3, "disagree": 0}, "on_each_pair's_order": {"agree": 3, "disagree": 0}}, "all methods": {"on_each_member's_sign": {"agree": 3, "disagree": 0}, "on_each_pair's_order": {"agree": 3, "disagree": 0}}, "HSE06-D3(BJ) against r²SCAN+rVV10": {"on_each_member's_sign": {"agree": 3, "disagree": 0}, "on_each_pair's_order": {"agree": 3, "disagree": 0}, "mean_difference": -0.467, "mean_absolute_difference_as_percent_of_the_mean_size": 9.9, "mean_absolute_difference_in_changes_between_members_as_percent_of_their_mean_size": 9.9}, "rev-vdW-DF2 against r²SCAN+rVV10": {"on_each_member's_sign": {"agree": 3, "disagree": 0}, "on_each_pair's_order": {"agree": 3, "disagree": 0}, "mean_difference": -0.867, "mean_absolute_difference_as_percent_of_the_mean_size": 18.4, "mean_absolute_difference_in_changes_between_members_as_percent_of_their_mean_size": 7.7}, "ωB97M-V against r²SCAN+rVV10": {"on_each_member's_sign": {"agree": 3, "disagree": 0}, "on_each_pair's_order": {"agree": 3, "disagree": 0}, "mean_difference": -0.187, "mean_absolute_difference_as_percent_of_the_mean_size": 4.0, "mean_absolute_difference_in_changes_between_members_as_percent_of_their_mean_size": 3.5}, "RPBE against r²SCAN+rVV10": {"on_each_member's_sign": {"agree": 3, "disagree": 0}, "on_each_pair's_order": {"agree": 3, "disagree": 0}, "mean_difference": -1.54, "mean_absolute_difference_as_percent_of_the_mean_size": 32.6, "mean_absolute_difference_in_changes_between_members_as_percent_of_their_mean_size": 18.3}}}, {"quantity": "the energy to take up the last ligand from another reagent, in eV", "methods_and_checks": ["A model of a step in thermal atomic layer etching. Materials and reagents are varied systematically, so this pair needn't be a known or workable etch. Each value is the energy of its equation's right side less the left, so a large positive one is a very unfavourable step. What isn't in square brackets is a gas. Each gas is the one written molecule, though some would condense or form dimers, as those of Al and Ga do strongly. Plane-wave PAW DFT, with no zero-point terms. Learned potentials proposed the structures, r²SCAN+rVV10 converged them, and any other method is a single point on those. RPBE has no dispersion term, so can put a state that dispersion binds, as it does a large adsorbed molecule, far too high. This sort missed our check against the temperatures at which chlorosilanes and TiCl₄ begin to etch fluoride powders, which tests only an order. Over 17 cases, the energy of an atom's whole removal from one flat face in r²SCAN+rVV10 put 28 of 38 like pairs (74%) in the measured order, where the mark was 75% and chance gives 50%. Those cases rest on seven slabs, and no other ligand or sort of surface was tested. With two or more ligands on the atom, one search alone can miss a far lower form. "], "members": [{"member": "1", "note": "[surface] + Ga(NMe₂)₃ → [In with 1 NMe₂] + GaF(NMe₂)₂.", "r²SCAN+rVV10": -0.45, "HSE06-D3(BJ)": -0.47, "rev-vdW-DF2": -0.51, "RPBE": -0.1, "ωB97M-V": -0.44}, {"member": "2", "note": "[In with 1 NMe₂] + Ga(NMe₂)₃ → [In with 2 NMe₂] + GaF(NMe₂)₂.", "r²SCAN+rVV10": 0.1, "HSE06-D3(BJ)": 0.1, "rev-vdW-DF2": 0.07, "RPBE": 0.67, "ωB97M-V": 0.08}, {"member": "3", "note": "[In with 2 NMe₂] + Ga(NMe₂)₃ → [In with 3 NMe₂] + GaF(NMe₂)₂. With 3 NMe₂, the In atom has moved 2.3 Å from its site, and is already partly removed. By a learned potential, the surface with 3 NMe₂ on its In atom and 3 F fewer is metastable by about 1.0 eV.", "r²SCAN+rVV10": 0.24, "HSE06-D3(BJ)": 0.22, "rev-vdW-DF2": -0.09, "RPBE": 0.01, "ωB97M-V": 0.17}], "agreement": {"margin": 0.03, "all methods but RPBE": {"on_each_member's_sign": {"agree": 2, "disagree": 1}, "on_each_pair's_order": {"agree": 2, "disagree": 1}}, "all methods": {"on_each_member's_sign": {"agree": 2, "disagree": 1}, "on_each_pair's_order": {"agree": 2, "disagree": 1}}, "HSE06-D3(BJ) against r²SCAN+rVV10": {"on_each_member's_sign": {"agree": 3, "disagree": 0}, "on_each_pair's_order": {"agree": 3, "disagree": 0}, "mean_difference": -0.0133, "mean_absolute_difference_as_percent_of_the_mean_size": 5.1, "mean_absolute_difference_in_changes_between_members_as_percent_of_their_mean_size": 2.9}, "rev-vdW-DF2 against r²SCAN+rVV10": {"on_each_member's_sign": {"agree": 2, "disagree": 1}, "on_each_pair's_order": {"agree": 2, "disagree": 1}, "mean_difference": -0.14, "mean_absolute_difference_as_percent_of_the_mean_size": 53.2, "mean_absolute_difference_in_changes_between_members_as_percent_of_their_mean_size": 43.5}, "ωB97M-V against r²SCAN+rVV10": {"on_each_member's_sign": {"agree": 3, "disagree": 0}, "on_each_pair's_order": {"agree": 3, "disagree": 0}, "mean_difference": -0.0267, "mean_absolute_difference_as_percent_of_the_mean_size": 12.7, "mean_absolute_difference_in_changes_between_members_as_percent_of_their_mean_size": 11.6}, "RPBE against r²SCAN+rVV10": {"on_each_member's_sign": {"agree": 2, "disagree": 0, "too_close_to_tell": 1}, "on_each_pair's_order": {"agree": 2, "disagree": 1}, "mean_difference": 0.23, "mean_absolute_difference_as_percent_of_the_mean_size": 145.6, "mean_absolute_difference_in_changes_between_members_as_percent_of_their_mean_size": 115.9}}}, {"quantity": "the energy of the whole removal from this site by that reagent, in eV", "methods_and_checks": ["A model of a step in thermal atomic layer etching. Materials and reagents are varied systematically, so this pair needn't be a known or workable etch. Each value is the energy of its equation's right side less the left, so a large positive one is a very unfavourable step. What isn't in square brackets is a gas. Each gas is the one written molecule, though some would condense or form dimers, as those of Al and Ga do strongly. Plane-wave PAW DFT, with no zero-point terms. Learned potentials proposed the structures, r²SCAN+rVV10 converged them, and any other method is a single point on those. RPBE has no dispersion term, so can put a state that dispersion binds, as it does a large adsorbed molecule, far too high. This sort missed our check against the temperatures at which chlorosilanes and TiCl₄ begin to etch fluoride powders, which tests only an order. Over 17 cases, the energy of an atom's whole removal from one flat face in r²SCAN+rVV10 put 28 of 38 like pairs (74%) in the measured order, where the mark was 75% and chance gives 50%. Those cases rest on seven slabs, and no other ligand or sort of surface was tested. With two or more ligands on the atom, one search alone can miss a far lower form. "], "members": [{"member": "1", "note": "[surface] + Ga(NMe₂)₃ → [vacancy] + InF₂(NMe₂) + GaF(NMe₂)₂.", "r²SCAN+rVV10": 4.5, "HSE06-D3(BJ)": 4.05, "rev-vdW-DF2": 3.46, "RPBE": 2.02, "ωB97M-V": 4.35}, {"member": "2", "note": "[surface] + 2 Ga(NMe₂)₃ → [vacancy] + InF(NMe₂)₂ + 2 GaF(NMe₂)₂.", "r²SCAN+rVV10": 4.34, "HSE06-D3(BJ)": 3.89, "rev-vdW-DF2": 3.29, "RPBE": 1.8, "ωB97M-V": 4.23}, {"member": "3", "note": "[surface] + 3 Ga(NMe₂)₃ → [vacancy] + In(NMe₂)₃ + 3 GaF(NMe₂)₂.", "r²SCAN+rVV10": 4.46, "HSE06-D3(BJ)": 3.97, "rev-vdW-DF2": 3.39, "RPBE": 1.88, "ωB97M-V": 4.32}], "agreement": {"margin": 0.03, "all methods but RPBE": {"on_each_member's_sign": {"agree": 3, "disagree": 0}, "on_each_pair's_order": {"agree": 2, "disagree": 0, "too_close_to_tell": 1}}, "all methods": {"on_each_member's_sign": {"agree": 3, "disagree": 0}, "on_each_pair's_order": {"agree": 2, "disagree": 0, "too_close_to_tell": 1}}, "HSE06-D3(BJ) against r²SCAN+rVV10": {"on_each_member's_sign": {"agree": 3, "disagree": 0}, "on_each_pair's_order": {"agree": 3, "disagree": 0}, "mean_difference": -0.463, "mean_absolute_difference_as_percent_of_the_mean_size": 10.5, "mean_absolute_difference_in_changes_between_members_as_percent_of_their_mean_size": 25.0}, "rev-vdW-DF2 against r²SCAN+rVV10": {"on_each_member's_sign": {"agree": 3, "disagree": 0}, "on_each_pair's_order": {"agree": 3, "disagree": 0}, "mean_difference": -1.05, "mean_absolute_difference_as_percent_of_the_mean_size": 23.8, "mean_absolute_difference_in_changes_between_members_as_percent_of_their_mean_size": 18.7}, "ωB97M-V against r²SCAN+rVV10": {"on_each_member's_sign": {"agree": 3, "disagree": 0}, "on_each_pair's_order": {"agree": 2, "disagree": 0, "too_close_to_tell": 1}, "mean_difference": -0.133, "mean_absolute_difference_as_percent_of_the_mean_size": 3.0, "mean_absolute_difference_in_changes_between_members_as_percent_of_their_mean_size": 25.0}, "RPBE against r²SCAN+rVV10": {"on_each_member's_sign": {"agree": 3, "disagree": 0}, "on_each_pair's_order": {"agree": 3, "disagree": 0}, "mean_difference": -2.53, "mean_absolute_difference_as_percent_of_the_mean_size": 57.1, "mean_absolute_difference_in_changes_between_members_as_percent_of_their_mean_size": 62.5}}}]}